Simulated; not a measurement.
{"subject": "Segregation of Mg to the coincidence interface of Cu(111) with Ta-terminated trigonal Ta2N(0001)", "series": ["Guests at the coincidence interface of Cu(111) with Ta-terminated trigonal Ta2N(0001), in which the guest changes", "Mg at the interfaces of Cu (fcc), in which the other material or the faces that meet changes"], "method": "Plane-wave PAW r²SCAN, at a cutoff of 510 eV, with no spin–orbit coupling, zero-point energy or entropy. The periodic cell has 145 sites and one guest for every 0.72 nm² of the interface, 9.1 Å from its images. Its size is fixed, and its second interface, whose atoms are held, is 14.7 Å away across the Cu. The learned potential PET-MAD proposed forms at the interface from 25 starts. r²SCAN relaxed 8 of those forms, mostly the likeliest to be lowest. The perfect crystal, in a cell of 108 sites, was searched likewise. The starts had the guest both on sites and in holes, and an atom that it replaces goes to the perfect crystal. A guest beside a vacancy wasn't tried, and a large one may lie lower there. Nor was it tried on the sites of the Ta2N or inside that, where it may lie lower. Relaxations ran to 0.015 eV/Å, looser than the program's default, on 6 k-points with a Gaussian smearing of 0.25 eV. Each energy is a single point on 34 k-points, at a smearing of 0.15 eV, with a search for lower electronic states, extrapolated to no smearing. In those the program solves a few k-points and interpolates to the rest, which isn't its default, and the search's trials take a coarser mesh. The other cells' meshes are about as dense. The other methods are such single points on r²SCAN's lowest structures, scaled to their own volume of Cu: PBEsol (480 eV, lengths × 0.9964) and RPBE (480 eV, lengths × 1.0269). Neighbours are an element's atoms up to 1.25 times as far as its nearest. A segregation energy is a form's energy less that of the guest's lowest form in the perfect crystal, so a negative one means that the interface binds it. Whether the guest would dissolve or precipitate isn't tested.", "known_errors": "In our tests on 6 cases at interfaces, twice the area moved the lowest segregation energy by 0.04 eV on average (8% of the mean size, and at most 0.11 eV), and the change in the work of separation by 0.07 eV on average (8% of the mean size, and at most 0.18 eV). Harder searches on other potentials found a form over 0.05 eV lower, in the bulk or at the interface, in none of 20 random cases, and on the faces in 4 of 20. None of those tests had a compound wire or SiO2. ", "lab_check": "Too few measurements could be compared to pass or fail our segregation energies at interfaces. Against the only one, a loosely measured enthalpy at Al's interface with Al₂O₃, r²SCAN bound the guest too weakly, by 57% of the measured size.", "clean_interface": {"method": "r²SCAN", "surface_cells_of_wire_and_partner": [13, 9], "angle_between_their_shortest_lattice_vectors_deg": 13.9, "wire_strain_percent": 0, "partner_principal_strains_percent": [-1.2, -1.2], "wire_thickness_A": 14.7, "partner_thickness_A": 9.8, "wire_atoms_in_a_full_layer": 13, "wire_atoms_added_at_the_interface": 0, "wires_outer_layers": [{"atoms": 13, "spacing_from_the_partners_first_layer_A": 2.23}], "pairs_across_the_interface": {"Cu-N": {"shortest_A": 3.5}, "Cu-Ta": {"shortest_A": 2.48, "within_3.62_A": {"pairs_per_nm2": 51.4, "mean_A": 2.85}}}, "work_of_separation_J_m2": 3.96, "work_of_parting_one_layer_within_the_wire_J_m2": 2.92, "found_by": "learned potentials' searches over translations and the number of the wire's atoms, with the lowest forms relaxed in r²SCAN. The orientation and termination were chosen, and the interface was kept sharp."}, "in_the_perfect_crystal": [{"form": "in place of Cu", "r²SCAN": {"site_without_the_guest": {"neighbours": "12 Cu at a mean 2.53 Å", "Voronoi_volume_A3": 11.4}, "guest_to_neighbours_A": {"Cu": [2.58, 2.58, 2.58, 2.58, 2.58, 2.58, 2.58, 2.58, 2.58, 2.58, 2.58, 2.58]}, "guest_Voronoi_volume_A3": 12.2, "largest_move_of_the_host_A": 0.06, "guest_Bader_charge_e": 1.59}}], "at_the_interface": [{"form": "in place of Cu, 3.1 Å from the plane", "such_places_per_nm2": 1.39, "r²SCAN": {"site_without_the_guest": {"neighbours": "12 Cu at a mean 2.55 Å", "Voronoi_volume_A3": 11.8}, "guest_to_neighbours_A": {"Cu": [2.58, 2.58, 2.58, 2.61, 2.61, 2.61, 2.61, 2.61, 2.62, 2.63, 2.63, 2.63]}, "guest_Voronoi_volume_A3": 12.6, "largest_move_of_the_host_A": 0.07, "guest_Bader_charge_e": 1.59, "segregation_energy_eV": -0.13}}, {"form": "in place of Cu, 3.1 Å from the plane", "such_places_per_nm2": 4.17, "r²SCAN": {"site_without_the_guest": {"neighbours": "12 Cu at a mean 2.55 Å", "Voronoi_volume_A3": 11.7}, "guest_to_neighbours_A": {"Cu": [2.5, 2.56, 2.56, 2.58, 2.59, 2.61, 2.62, 2.62, 2.64, 2.64, 2.68, 2.72, 3.12]}, "guest_Voronoi_volume_A3": 12.5, "largest_move_of_the_host_A": 0.1, "guest_Bader_charge_e": 1.59, "segregation_energy_eV": -0.09}}, {"form": "in place of Cu, 3.2 Å from the plane", "such_places_per_nm2": 4.17, "r²SCAN": {"site_without_the_guest": {"neighbours": "12 Cu at a mean 2.55 Å", "Voronoi_volume_A3": 11.7}, "guest_to_neighbours_A": {"Cu": [2.48, 2.53, 2.57, 2.57, 2.6, 2.62, 2.62, 2.63, 2.64, 2.66, 2.7, 2.78]}, "guest_Voronoi_volume_A3": 12.6, "largest_move_of_the_host_A": 0.15, "guest_Bader_charge_e": 1.59, "segregation_energy_eV": -0.08}}, {"form": "in place of Cu, 3.2 Å from the plane", "such_places_per_nm2": 4.17, "r²SCAN": {"site_without_the_guest": {"neighbours": "12 Cu at a mean 2.53 Å", "Voronoi_volume_A3": 11.4}, "guest_to_neighbours_A": {"Cu": [2.53, 2.53, 2.54, 2.56, 2.57, 2.58, 2.59, 2.6, 2.61, 2.62, 2.62, 2.69]}, "guest_Voronoi_volume_A3": 12.2, "largest_move_of_the_host_A": 0.09, "guest_Bader_charge_e": 1.58, "segregation_energy_eV": -0.01}}, {"form": "in place of Cu, 3.3 Å from the plane", "such_places_per_nm2": 4.17, "r²SCAN": {"site_without_the_guest": {"neighbours": "12 Cu at a mean 2.52 Å", "Voronoi_volume_A3": 11.3}, "guest_to_neighbours_A": {"Cu": [2.46, 2.51, 2.53, 2.53, 2.56, 2.57, 2.58, 2.6, 2.61, 2.61, 2.62, 2.74]}, "guest_Voronoi_volume_A3": 12.0, "largest_move_of_the_host_A": 0.15, "guest_Bader_charge_e": 1.58, "segregation_energy_eV": 0.11}}, {"form": "in place of Cu, 1.1 Å from the plane", "such_places_per_nm2": 4.17, "r²SCAN": {"site_without_the_guest": {"neighbours": "8 Cu at a mean 2.52 Å and 3 Ta at a mean 2.82 Å", "Voronoi_volume_A3": 12.5}, "guest_to_neighbours_A": {"Cu": [2.43, 2.5, 2.54, 2.55, 2.57, 2.59, 2.61, 2.63, 2.92], "Ta": [2.84, 2.92, 3.09]}, "guest_Voronoi_volume_A3": 13.3, "largest_move_of_the_host_A": 0.12, "guest_Bader_charge_e": 1.57, "segregation_energy_eV": 0.16}}, {"form": "in place of Cu, 1.1 Å from the plane (the roomiest site)", "such_places_per_nm2": 4.17, "r²SCAN": {"site_without_the_guest": {"neighbours": "9 Cu at a mean 2.56 Å and 2 Ta at a mean 2.74 Å", "Voronoi_volume_A3": 12.6}, "guest_to_neighbours_A": {"Cu": [2.49, 2.5, 2.51, 2.52, 2.53, 2.54, 2.55, 2.73, 2.97, 3.09], "Ta": [2.76, 3.01, 3.31]}, "guest_Voronoi_volume_A3": 13.4, "largest_move_of_the_host_A": 0.11, "guest_Bader_charge_e": 1.57, "segregation_energy_eV": 0.17}}, {"form": "in place of Cu, 1.5 Å from the plane (the tightest site)", "such_places_per_nm2": 1.39, "r²SCAN": {"site_without_the_guest": {"neighbours": "9 Cu at a mean 2.44 Å and 1 Ta at a mean 2.48 Å", "Voronoi_volume_A3": 11.2}, "guest_to_neighbours_A": {"Cu": [2.41, 2.42, 2.42, 2.52, 2.52, 2.52, 2.52, 2.53, 2.53], "Ta": [2.67]}, "guest_Voronoi_volume_A3": 12.0, "largest_move_of_the_host_A": 0.12, "guest_Bader_charge_e": 1.55, "segregation_energy_eV": 0.56}}], "lowest_form": {"segregation_energy_eV": {"r²SCAN": -0.13, "PBEsol": -0.14, "RPBE": -0.18}, "agreement": "The methods agree on the sign. In r²SCAN, PBEsol and RPBE the interface binds the guest. They span 0.05 eV, or 28% of the largest."}, "cohesion": {"method": "The cell is parted between its two materials by 13 Å of vacuum, with a dipole correction, and relaxed. The change in the work of separation is the guest's energy on the faces less that in its lowest form at the interface (Rice and Wang's measure), so a positive one strengthens it and a negative one embrittles it. This is ideal brittle parting, with no plasticity, and it matters only as far as the guest gathers there. r²SCAN relaxed 4 of the potential's forms on the faces. The two materials stay joined at the cell's second interface.", "lab_check": "This sort missed its lab check, of the sign of a guest's effect on adhesion. With the guest in the lowest form that counted on either face, r²SCAN (in some cases r²SCAN+rVV10) had the right sign in 12 of 13 cases where it lowers a measured adhesion, and in 6 of 11 where it raises one (3 of 11 before we found values on oxides' faces unsound, and stopped counting them). With the guest kept on the wire's face those were 9 of 13 and 9 of 11. Most of the measurements are loose, and a bare face can be far more reactive than a real one.", "doubts": ["Some of these results are doubtful; see the notes after them."], "with_the_guest_on_the_face_of_the_wire": {"form": "in place of Cu, 0.5 Å beyond the outermost plane of the face of Cu", "r²SCAN": {"site_without_the_guest": {"neighbours": "9 Cu at a mean 2.52 Å"}, "guest_off_that_site_A": 0.53, "guest_to_neighbours_A": {"Cu": [2.63, 2.63, 2.64, 2.64, 2.64, 2.64, 2.93, 2.93, 2.93]}, "largest_move_of_the_host_A": 0.07, "guest_Bader_charge_e": 1.49, "change_in_work_function_eV": -0.22, "segregation_energy_eV": -0.59}, "change_in_work_of_separation_eV_per_guest": {"r²SCAN": -0.46, "PBEsol": -0.49, "RPBE": -0.16}, "at_this_coverage": {"r²SCAN": {"J_m2": -0.1, "percent_of_the_clean_work": -2.6}}, "agreement": "The methods agree on the sign. In r²SCAN, PBEsol and RPBE it lowers the work of separation of the interface. They span 0.33 eV, or 67% of the largest."}, "with_the_guest_on_the_face_of_the_other_material": {"form": "added, 2.3 Å beyond the outermost plane of the face of Ta2N", "r²SCAN": {"guest_to_neighbours_A": {"Ta": [2.9, 2.9, 2.9], "N": [3.99, 3.99, 3.99]}, "largest_move_of_the_host_A": 0.03, "guest_Bader_charge_e": 1.06, "change_in_work_function_eV": -1.15, "segregation_energy_eV": -0.46}, "change_in_work_of_separation_eV_per_guest": {"r²SCAN": -0.33, "PBEsol": -0.37}, "at_this_coverage": {"r²SCAN": {"J_m2": -0.07, "percent_of_the_clean_work": -1.9}}}, "notes_on_the_results": {"doubts": ["The clean Cu parts more easily within itself, so this isn't where the joint would break, and its own atoms may also gain by staying on the other face."]}}, "structure": {"about": "The lowest form at the interface, relaxed in r²SCAN, in Å, from the guest outwards. The interface is normal to z.", "cell": [[8.849, 2.19, 0.0], [-6.321, 6.569, 0.0], [0.0, 0.0, 24.458]], "atoms": "Mg 0.00 0.00 0.00; Cu -1.24 -2.26 -0.02; Cu -1.34 2.21 -0.02; Cu 2.58 0.05 -0.02; Cu -2.60 -0.10 -0.10; Cu 1.21 2.31 -0.10; Cu 1.39 -2.20 -0.10; Cu 1.38 -0.58 2.14; Cu -1.20 -0.89 2.14; Cu -0.17 1.50 2.14; Cu -1.28 0.74 -2.17; Cu 0.00 -1.48 -2.17; Cu 1.28 0.74 -2.17; Cu 0.40 -2.82 2.01; Cu -2.64 1.08 2.01; Cu 2.25 1.76 2.01; Cu -2.50 -1.47 -2.15; Cu -0.02 2.91 -2.16; Cu 2.53 -1.43 -2.16; Ta 0.00 0.01 4.30; Cu -3.75 2.15 -0.22; Cu -2.63 -2.78 2.07; Cu 3.72 -0.88 2.06; Cu -1.10 3.67 2.07; Cu 3.82 -2.18 -0.09; Cu -3.78 0.72 -2.21; Cu 1.27 -3.64 -2.21; Cu 2.52 2.92 -2.21; Cu -2.52 2.94 -2.19; Cu -1.28 -3.65 -2.19; Cu 3.81 0.71 -2.19; Cu -1.26 -0.72 -4.24; Cu 1.26 -0.73 -4.25; Cu 0.01 1.45 -4.25; Cu 2.82 -3.21 1.99; Cu -4.19 -0.84 1.99; Cu 1.37 4.06 1.99; Cu 5.05 -0.03 -0.09; Cu -5.11 -0.02 -0.22; Cu 0.00 -2.92 -4.25; Cu -2.52 1.47 -4.25; Cu 2.54 1.46 -4.25; Ta 2.08 -2.16 4.24; Ta -2.92 -0.71 4.25; Ta 0.84 2.90 4.25; Ta -0.87 -2.90 4.24; Ta 2.95 0.70 4.24; Ta -2.08 2.22 4.24; Cu -5.05 1.46 1.66; Cu 5.06 -1.46 -2.17; Cu -3.78 -0.73 -4.24; Cu -2.52 -2.91 -4.23; Cu -1.26 3.65 -4.23; Cu 2.53 -2.91 -4.24; Cu 1.27 3.64 -4.24; Cu 3.79 -0.73 -4.23; N -1.27 -1.21 5.58; N 1.69 -0.48 5.57; N -0.42 1.72 5.57; Cu 0.01 0.00 -6.35; N 0.84 -3.41 5.52; N -3.38 0.99 5.52; N 2.55 2.45 5.52; Cu 6.30 -2.17 -0.09; Cu -6.31 2.24 -0.22; Ta -5.06 1.47 4.15; Cu -5.05 1.46 -4.24; Ta 5.05 -1.45 4.28; Cu -1.24 -2.18 -6.30; Cu -1.26 2.18 -6.31; Cu 2.52 0.01 -6.31; Cu -2.52 0.00 -6.32; Cu 1.27 -2.19 -6.32; Cu 1.27 2.20 -6.32; Ta 0.42 -1.70 6.83; Ta -1.69 0.50 6.83; Ta 1.27 1.23 6.83; N 3.78 -2.66 5.54; N 4.64 0.26 5.54; Cu 3.78 -2.19 -6.27; Cu -3.80 2.18 -6.30; Ta -2.53 -2.42 6.83; Ta 3.38 -0.96 6.83; Ta -0.84 3.42 6.83; Cu 5.06 0.02 -6.27; Cu -5.05 0.02 -6.29; Ta -4.63 -0.23 6.81; Ta -3.79 2.69 6.81; Cu 0.06 -1.47 -8.44; Cu -1.30 0.69 -8.44; Cu 1.26 0.79 -8.44; Cu -2.48 -1.50 -8.36; Cu 2.56 -1.39 -8.36; Cu -0.06 2.91 -8.36; N 6.75 -1.95 5.54; Ta 0.01 0.00 9.17; Cu -6.30 2.19 -6.29; Cu -1.21 -3.69 -8.31; Cu -2.59 2.91 -8.31; Cu 6.34 -2.19 -6.27; Cu 3.82 0.80 -8.31; Cu -3.80 0.73 -8.40; Cu 1.28 -3.65 -8.40; Cu 2.53 2.94 -8.40; Ta -0.84 -2.92 9.17; Ta -2.95 -0.73 9.18; Ta -2.10 2.20 9.18; Ta 2.96 0.73 9.18; Ta 0.85 2.93 9.18; Ta 2.12 -2.19 9.18; Cu 5.06 -1.45 -8.23; Ta -6.74 1.96 6.81; Ta -5.05 1.46 9.17; N -1.26 -1.22 10.43; N -0.42 1.71 10.43; N 1.70 -0.48 10.43; Ta 5.06 -1.46 9.20; Cu -1.14 -0.90 -10.54; Cu -0.19 1.45 -10.54; Cu 1.36 -0.55 -10.54; Cu -2.63 1.57 -10.50; Cu -0.03 -3.07 -10.50; Cu 2.68 1.51 -10.50; N -3.36 0.97 10.44; N 0.86 -3.40 10.44; N 2.53 2.44 10.44; Cu 3.98 -0.56 -10.29; Cu -3.54 -0.74 -10.46; Cu 2.42 -2.70 -10.46; Cu 1.14 3.45 -10.46; N 4.63 0.23 10.48; N 3.82 -2.68 10.48; Cu 4.83 -2.85 -10.29; Cu -5.05 1.46 -10.54; Ta -1.67 0.49 11.74; Ta 0.42 -1.69 11.74; Ta 1.27 1.21 11.74; Cu 6.38 -0.97 -10.29; Ta -2.52 -2.37 11.79; Ta -0.79 3.38 11.79; Ta 3.33 -1.00 11.79; N 6.74 -1.93 10.48; Ta -3.79 2.66 11.73; Ta -4.64 -0.23 11.73; Ta -6.72 1.95 11.73"}, "run_times": ["relaxations with the learned potential PET-MAD, which propose the guest's sites, 3 runs (108 to 145 atoms): 161 to 403 s each on 16 vCPUs (AMD EPYC).", "r²SCAN relaxation, 4 runs (108 to 109 atoms): 95 to 554 s each on 8 vCPUs (AMD EPYC, Intel Xeon).", "r²SCAN single point, with a search for lower electronic states, in the DFT code, 2 runs (108 to 145 atoms): 36 to 105 s each on one H200.", "r²SCAN single point, with a search for lower electronic states, in the DFT code, 10 runs (108 to 145 atoms): 745 to 2,611 s each on 16 vCPUs (AMD EPYC, Intel Xeon).", "PBEsol stresses of the perfect crystal, for its lattice, in the DFT code (1 atoms): 4 s on 16 vCPUs (AMD EPYC).", "PBEsol single point, with a search for lower electronic states, in the DFT code, 2 runs (108 to 145 atoms): 350 to 1,084 s each on 16 vCPUs (AMD EPYC, Intel Xeon).", "PBEsol single point, with a search for lower electronic states, in the DFT code, 2 runs (108 to 145 atoms): 22 to 41 s each on one H200.", "RPBE stresses of the perfect crystal, for its lattice, in the DFT code (1 atoms): 5 s on 16 vCPUs (AMD EPYC).", "RPBE single point, with a search for lower electronic states, in the DFT code, 2 runs (108 to 145 atoms): 466 to 978 s each on 16 vCPUs (AMD EPYC, Intel Xeon).", "RPBE single point, with a search for lower electronic states, in the DFT code, 5 runs (108 to 146 atoms): 30 to 65 s each on one H100.", "r²SCAN relaxation, in which at least one calculation stopped for want of memory: 472 s on 8 vCPUs (AMD EPYC).", "r²SCAN relaxation, 2 runs (145 atoms): 14 to 30 s each on one H200.", "r²SCAN relaxation, 9 runs (145 atoms): 308 to 1,086 s each on 16 vCPUs (AMD EPYC, Intel Xeon, Intel Xeon 6975P-C).", "PBEsol single point, with a search for lower electronic states, in the DFT code, 4 runs (145 to 146 atoms): 32 to 48 s each on one H100.", "r²SCAN relaxation, 5 runs (145 to 146 atoms): 17 to 31 s each on one H100.", "r²SCAN single point, with a search for lower electronic states, in the DFT code, 3 runs (145 to 146 atoms): 86 to 104 s each on one H100.", "RPBE single point, with a search for lower electronic states, in the DFT code (145 atoms): 56 s on one H200."]}